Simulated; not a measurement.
{"formula": "Sn2VF6", "space_group": "P-3m1", "property": "electric field gradients and quadrupole couplings", "method": {"name": "r²SCAN+U (U = 1 eV on V)", "program": "dft", "known_error": "In our tests on 74 crystals, none a known magnet or with a U, 83 quadrupole couplings lay typically 10% from the measured ones, but small ones can be far off, and in four salts with nearly degenerate d orbitals Fe's Mössbauer splittings were mostly 1.6 to 3 times too large."}, "notes": ["The gradients are for atoms at rest. Vzz is the tensor's principal value of largest size. A coupling is the size of eQVzz/h, for the isotope's tabulated quadrupole moment Q (Stone, IAEA, INDC(NDS)-0833, 2021).", "Spin–orbit coupling is left out, which can move the gradients at and beside Sn. In our tests it moved some heavy elements' by next to nothing, and Bi's in Bi₂Se₃ by over half.", "The gradients are those of the magnetic state, whose order, uneven filling of the orbitals or slight distortion can give a site a gradient or an asymmetry that the structure's symmetry forbids. Where it makes a site's atoms differ, the largest is given. An NQR line leaves out the hyperfine field of that order, which would split it.", "The remaining notes are on the crystal's structure and ground state.", "In our tests on five chlorides and bromides, the gap in r²SCAN with a U was up to 1.5 eV too narrow. We have tested no fluoride, whose gap may be several eV too narrow.", "r²SCAN+U can choose the wrong magnetic order, or give one to a crystal that really has none."], "caution": "The crystal's structure or ground state is in some doubt; see the notes after the results.", "structure": {"cell": {"a": 5.994, "c": 4.508}, "sites": [["Sn", "2d", "1/3", "2/3", 0.473], ["V", "1a", 0, 0, 0], ["F", "6i", 0.1735, 0.8265, 0.7575]], "relaxed_in": "r²SCAN+U (U = 1 eV on V)", "starting_structure": "a calculated one from the Alexandria database"}, "values": {"sites": {"Sn": {"Vzz_1e21_V_per_m2": -19.4, "asymmetry": 0.0}, "V": {"Vzz_1e21_V_per_m2": 0.66, "asymmetry": 0.0, "Vzz_axis": "along c", "isotope": "51V", "quadrupole_coupling_size_MHz": 0.834, "highest_NQR_line_MHz": 0.179}, "F": {"Vzz_1e21_V_per_m2": 10.2, "asymmetry": 0.25}}}, "ground_state": {"method": "r²SCAN+U", "program": "dft", "energy_above_hull_meV_per_atom": 103, "magnetic_order": "antiferromagnetic"}, "notes_on_the_results": {"notes": ["By Löwdin's projections, V's d orbitals hold 3.44 electrons, and dxy + dx²−y² − (dxz + dyz)/2 − dz² is −0.09, with z along the axis of Vzz. These counts move charge from anions to cations, so they compare only between sites with like neighbours, and to about 0.03 electron. A positive imbalance makes Vzz more positive, but uneven p orbitals, which aren't counted, often outweigh it.", "The remaining notes are on the crystal's structure and ground state.", "The crystal's relaxation moved far from the starting structure.", "The crystal's relaxation began in space group P-3 with 9 atoms in the primitive cell, and ended within 0.03 Å of the higher symmetry of space group P-3m1."]}, "run_times": {"this_property": ["r²SCAN+U single point with electric field gradients (18 atoms, 196 k-points, spin-polarised): 11 s on 16 vCPUs (Intel Xeon).", "r²SCAN+U single point (18 atoms, 196 k-points, spin-polarised): 15 s on 16 vCPUs (Intel Xeon).", "Together these used 6.9 vCPU-minutes."]}}